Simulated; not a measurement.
{"formula": "ScNi4Si", "space_group": "Cmmm", "property": "Bader charges", "method": {"name": "r²SCAN, with Bader's analysis of the density", "program": "our DFT code", "known_error": "In our tests on over 100 crystals, our DFT code's and VASP's mean charges of an element differed by 0.01 e in the median, and by about 0.3 e at most, in perchlorates, where our DFT code's match a calculation with all the electrons."}, "notes": ["A Bader charge is not an oxidation state: in a salt it's usually smaller, and in an alloy it also counts how the atoms share the space.", "Our own script averages the atoms' charges, and gives any maximum of the density on a bond between two like atoms of a non-metal or metalloid to those atoms.", "Electrons between the atoms, as in an electride, count as an atom's unless the density has a maximum there."], "structure": {"cell": {"a": 4.858, "b": 7.897, "c": 3.909}, "sites": [["Sc", "2a", 0, 0, 0], ["Ni", "4f", 0.25, 0.25, 0.5], ["Ni", "4i", 0, 0.3387, 0], ["Si", "2c", 0.5, 0, 0.5]], "relaxed_in": "r²SCAN", "starting_structure": "a calculated one, made by putting other elements into a structure from the Materials Project or the Crystallography Open Database and relaxing it with the learned potential PET-OMat"}, "values": {"mean_charges_e": {"Sc": 1.66, "Ni": -0.46, "Si": 0.19}, "mean_basin_volumes_Å3": {"Sc": 10.6, "Ni": 12.9, "Si": 12.8}}, "ground_state": {"method": "r²SCAN", "program": "our DFT code", "energy_above_hull_meV_per_atom": 5, "magnetic_order": "none"}, "run_times": {"this_property": ["Our DFT code, r²SCAN single point with Bader charges (6 atoms, 1,280 k-points): 29 s on 4 vCPUs (AMD EPYC)."]}}